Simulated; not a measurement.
{"formula": "CoMnSc2O6", "space_group": "P2_1/c", "property": "a calculation that gave no result", "of": {"calculation": "magnetocrystalline anisotropy", "settings": {"functional": "r2SCAN", "self-consistent": false}}, "method": {"name": "magnetocrystalline anisotropy, for the crystal as relaxed in r²SCAN+U (U = 2.3 eV on Co and 1.7 eV on Mn)", "program": "dft"}, "notes": ["The remaining notes are on the crystal's structure and ground state.", "In our tests on oxides, the gap in r²SCAN with a U missed measured ones by 0.5 eV on average, and was about as often too wide as too narrow.", "r²SCAN+U can choose the wrong magnetic order, or give one to a crystal that really has none."], "structure": {"cell": {"a": 5.009, "b": 5.35, "c": 8.937, "beta": 123.25}, "sites": [["Co", "2a", 0, 0, 0], ["Mn", "2d", 0.5, 0, 0.5], ["Sc", "4e", 0.2153, 0.0736, 0.7444], ["O", "4e", 0.1329, 0.1839, 0.436], ["O", "4e", 0.2432, 0.7052, 0.419], ["O", "4e", 0.4074, 0.0647, 0.2647]], "relaxed_in": "r²SCAN+U (U = 2.3 eV on Co and 1.7 eV on Mn)", "starting_structure": "a guess, made by putting other elements into a known structure and scaling its cell"}, "ground_state": {"method": "r²SCAN+U", "program": "dft", "energy_above_hull_meV_per_atom": 33, "magnetic_order": "ferromagnetic"}, "notes_on_the_results": {"notes": ["The anisotropy is not settled, since the spins' response to spin–orbit coupling comes out unstable. An unstable response may be the method's fault, or the calculated collinear order may be no minimum."]}, "run_times": {"this_calculation": ["r²SCAN single point with force-theorem magnetic anisotropy, stopped by an error, 3 runs (20 atoms, 60 k-points, spin-polarised): 44 s to 1.7 min each on 16 vCPUs (AMD EPYC), summing to 4.0 min."]}}